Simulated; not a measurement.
{"formula": "ZrNiAuIn", "space_group": "F-43m", "property": "Bader charges", "method": {"name": "r²SCAN, with Bader's analysis of the density", "program": "our DFT code", "known_error": "In our tests on over 100 crystals, our DFT code's and VASP's mean charges of an element differed by 0.01 e in the median, and by about 0.3 e at most, in perchlorates, where our DFT code's match a calculation with all the electrons."}, "notes": ["A Bader charge is not an oxidation state: in a salt it's usually smaller, and in an alloy it also counts how the atoms share the space.", "Our own script averages the atoms' charges, and gives any maximum of the density on a bond between two like atoms of a non-metal or metalloid to those atoms.", "Electrons between the atoms, as in an electride, count as an atom's unless the density has a maximum there.", "The values leave out spin–orbit coupling."], "values": {"mean_charges_e": {"Zr": 1.63, "Ni": -0.67, "Au": -1.27, "In": 0.31}, "mean_basin_volumes_Å3": {"Zr": 13.9, "Ni": 16.2, "Au": 22.3, "In": 17.6}}, "structure": {"cell": {"a": 6.545}, "sites": [["Zr", "4a", 0, 0, 0], ["Ni", "4c", 0.25, 0.25, 0.25], ["Au", "4d", 0.75, 0.75, 0.75], ["In", "4b", 0.5, 0.5, 0.5]], "relaxed_in": "r²SCAN", "starting_structure": "a calculated one from the Alexandria database"}, "ground_state": {"method": "r²SCAN", "program": "our DFT code", "energy_above_hull_meV_per_atom": 102, "magnetic_order": "none"}, "run_times": {"this_property": ["Our DFT code, r²SCAN single point with Bader charges (4 atoms, 15×15×15 k-mesh): 17 s on 4 vCPUs (AMD EPYC)."]}}